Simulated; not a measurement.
{"material": "amorphous SiO₂/largely crystalline HfO₂ with an oxide layer of 50% Nb and 50% Y", "family": "dipole layers between amorphous silica and largely crystalline hafnia", "design": {"dopant": "Nb", "codopant": "Y", "share": 50}, "added_cations_1e14_per_cm2": {"Nb": 3.63, "Y": 3.63}, "method": "Learned potentials made this structure. NEP89 quenched the two films, and PET-MAD relaxed them, and then, with every mass set to 25 u, melted the middle of the stack at 5000 K, held it at 3200 K for 4.5 ps, cooled it to 1400 K in 9 ps and then to 100 K, and relaxed it. r²SCAN at 500 eV (PAW, Γ point, dipole correction) then relaxed it for up to 12 steps, towards 0.12 eV/Å. Atoms tagged 0 stayed where the potentials put them, and those tagged 2 moved as one body. The undoped stacks' and crystalline oxides' values were calculated beforehand in the DFT code, with the same PAW files. A threshold shift is the vacuum step of a blank, which is the same stack with a layer of HfO₂, less this stack's.", "check_against_measurements": "This method missed its check: for six elements, differences between mean shifts were 0.32 V off, where 0.25 was allowed and predicting no change gives 0.44. That supports a large change's direction, and not its size. The other quantities are unchecked. No measured shift was compared for Nb. Measured with Y alone, in other stacks: −0.14 V for 0.1 nm of its oxide, and −0.22 V for 0.7 nm (Zheng et al., IEEE Transactions on Electron Devices, 2022).", "limits": "There is no silicon channel, gate metal or fixed charge, and the layer was put at the interface by hand. The potentials have no explicit long-range electrostatics. PET-MAD's energies favour large dipoles more than r²SCAN's do, so it probably exaggerates differences between layers. The slab's free faces can set its gap. The melt's height is fixed by an assumed volume for each oxide, which the added thickness mostly repeats.", "note": "This is one small glass. Its step scatters from glass to glass by 0.6 to 1.2 V, depending on the layer, so only the mean of many is a prediction. A state's shares are as the DFT code divides it among the atoms, and another division would give other shares.", "zero_of_the_shifts": "The blank only adds HfO₂ to HfO₂, which should shift nothing, yet its vacuum step lies 0.26 ± 0.05 V from that of the stack with no layer, for an unknown cause. So the zero of these shifts is unsure by about that much, and those from the blank were mostly more negative than the measured ones. This layer's mean shift is negative from the blank and positive from the stack with no layer, so the calculation doesn't show which way it moves a threshold.", "threshold_shift_of_all_cells_V": {"mean": -0.158, "standard_error": 0.061, "cells": 126, "mean_from_the_stack_with_no_layer": 0.104}, "r2SCAN": {"vacuum_step_hafnia_less_silica_eV": -1.539, "slab_gap_eV": 3.391, "highest_filled_state_shares": {"O": 0.95, "Si": 0.04, "Hf": 0.0, "Y": 0.01, "Nb": 0.0}, "lowest_empty_state_shares": {"O": 0.31, "Si": 0.01, "Hf": 0.05, "Y": 0.01, "Nb": 0.62}, "threshold_shift_V": -0.252, "largest_force_left_eV_per_angstrom": 0.206, "dopants": {"Nb": {"effective_coordination_number": 4.82, "oxygen_bond_angstrom": 1.931, "share_of_its_oxygens_on_Si": 0.21, "share_of_its_oxygens_on_Hf": 0.58}, "Y": {"effective_coordination_number": 5.73, "oxygen_bond_angstrom": 2.283, "share_of_its_oxygens_on_Si": 0.12, "share_of_its_oxygens_on_Hf": 0.65}}, "Si_O_Si_bridges": 45, "oxygens_on_one_Si": 6, "O_O_bonds": 0}, "structure_from_the_learned_potentials": {"cell_angstrom": [10.5, 10.5, 30.0], "elements": "O O Si O Si O Si O O O O Si O Si O O Si O O O O O O Si O O O O Si O O O Si Si Si O O Si O O Si O Si O O Si Si O O Si O Si Si O Si Si O O O O O O O O O O O Si O O Si Si Hf O O Hf O Hf Hf O O O O O O Hf O Hf O O O O O Hf Hf O Hf Hf O O Hf Hf O O Hf Hf Hf O O Hf O Hf O O O O O O Hf Hf O O O Hf O Hf O O O O O O O O O O O O Hf O O O Hf Hf O Y O O O Y O Nb O O O O O O O Nb Nb O Y O Y Nb O O", "tags": "111000110001001010101111110011110111101001001100010100001011100110110101222222112212222211212222122111211211212111222212121211211121111121121121111111111111111111111111", "positions_angstrom": [[6.81, 3.179, 11.015], [3.651, 6.014, 10.062], [10.275, 4.982, 12.209], [10.055, 2.446, 9.23], [4.059, 4.326, 6.28], [10.076, 6.903, 8.072], [0.951, 7.478, 11.572], [8.292, 0.995, 17.187], [9.13, 8.247, 6.193], [6.52, 6.773, 8.035], [8.006, 0.011, 6.125], [7.007, 9.169, 13.034], [5.602, 4.932, 6.214], [1.937, 6.441, 5.972], [1.259, 7.398, 10.003], [5.473, 0.71, 6.863], [4.961, 6.65, 10.814], [7.048, 4.171, 8.267], [9.942, 8.053, 11.752], [9.766, 10.467, 7.978], [9.014, 0.449, 10.487], [5.47, 8.0, 10.039], [1.021, 6.016, 12.257], [3.013, 0.917, 9.726], [4.645, 3.638, 9.728], [9.102, 1.928, 12.728], [3.003, 5.303, 5.434], [2.064, 6.485, 7.597], [9.401, 0.484, 12.064], [7.121, 3.373, 13.746], [1.774, 4.27, 9.496], [4.886, 4.162, 12.781], [3.913, 1.186, 6.707], [8.56, 7.266, 11.441], [6.228, 4.11, 9.793], [5.75, 9.705, 12.184], [9.929, 4.557, 13.743], [9.46, 9.825, 6.488], [6.195, 5.598, 10.471], [7.665, 1.368, 8.32], [1.809, 9.397, 6.23], [8.118, 7.742, 9.97], [6.841, 5.403, 7.212], [6.835, 9.361, 8.239], [7.435, 7.668, 12.543], [0.837, 3.073, 10.064], [6.793, 7.977, 9.094], [0.389, 10.054, 5.704], [3.007, 0.001, 5.997], [4.74, 0.457, 11.999], [3.948, 2.685, 5.988], [3.368, 4.609, 9.323], [1.074, 7.456, 8.433], [0.328, 6.162, 5.667], [9.141, 1.09, 8.994], [9.542, 6.713, 6.545], [3.241, 0.213, 12.626], [3.537, 4.511, 7.761], [4.482, 0.853, 10.434], [5.512, 1.629, 12.771], [0.172, 3.664, 11.406], [3.166, 1.264, 8.152], [1.465, 8.93, 7.792], [1.986, 1.99, 10.396], [4.665, 6.932, 12.349], [2.218, 7.992, 5.468], [0.496, 0.187, 12.252], [6.059, 3.129, 12.504], [8.254, 5.712, 6.432], [2.256, 10.067, 10.264], [6.946, 0.243, 7.369], [1.949, 10.05, 11.882], [9.852, 8.849, 24.128], [2.848, 2.351, 22.56], [8.097, 4.755, 24.555], [8.1, 0.941, 23.04], [9.846, 2.354, 22.557], [4.599, 0.941, 23.043], [2.943, 2.605, 20.479], [2.736, 3.908, 18.731], [2.848, 7.599, 22.543], [1.1, 9.993, 24.56], [9.983, 9.142, 18.611], [8.103, 9.998, 24.561], [9.85, 5.072, 22.741], [6.35, 8.85, 24.132], [6.348, 10.326, 22.751], [1.101, 6.187, 23.023], [8.052, 1.144, 20.827], [6.616, 9.239, 17.994], [4.596, 9.997, 24.566], [2.977, 1.214, 18.948], [9.855, 7.6, 22.541], [2.85, 3.605, 24.141], [6.349, 3.608, 24.136], [8.097, 2.312, 24.512], [0.914, 4.851, 18.757], [9.848, 3.606, 24.139], [9.851, 10.326, 22.745], [4.488, 8.636, 16.792], [4.601, 10.151, 18.282], [8.028, 5.098, 19.364], [4.601, 2.31, 24.517], [9.575, 3.836, 18.782], [6.292, 7.727, 20.412], [1.1, 0.94, 23.039], [9.79, 2.607, 20.525], [1.138, 6.436, 20.561], [1.1, 7.551, 24.499], [9.896, 7.8, 20.417], [1.1, 4.749, 24.557], [10.145, 7.769, 17.171], [9.88, 1.202, 19.055], [2.67, 9.174, 18.582], [6.35, 5.073, 22.735], [8.102, 7.557, 24.494], [6.345, 2.352, 22.556], [2.851, 5.07, 22.743], [2.916, 7.778, 20.299], [8.1, 6.19, 23.021], [1.117, 6.378, 17.369], [4.601, 4.754, 24.557], [5.977, 6.546, 15.78], [2.849, 8.848, 24.131], [1.159, 1.181, 20.896], [8.046, 0.028, 19.028], [1.095, 2.306, 24.514], [4.572, 6.549, 20.909], [9.56, 6.491, 18.791], [1.014, 0.891, 17.209], [6.352, 7.602, 22.542], [1.228, 8.609, 16.267], [6.656, 3.698, 18.671], [1.012, 3.681, 20.514], [1.109, 8.969, 20.59], [3.297, 6.72, 18.554], [4.603, 7.556, 24.494], [8.053, 8.898, 20.324], [6.244, 2.468, 20.471], [2.85, 10.324, 22.747], [8.152, 6.423, 20.941], [4.579, 1.302, 21.012], [4.6, 6.188, 23.022], [1.191, 0.022, 19.192], [6.217, 1.058, 18.932], [4.684, 5.794, 14.093], [8.399, 3.302, 16.077], [8.959, 5.692, 11.561], [4.745, 8.974, 20.082], [2.875, 2.427, 17.028], [6.503, 6.425, 18.879], [8.947, 3.046, 14.265], [4.657, 3.74, 20.421], [8.042, 3.716, 20.838], [8.356, 10.04, 12.876], [4.639, 3.744, 16.72], [1.934, 8.49, 12.318], [0.804, 3.529, 17.073], [4.592, 0.982, 16.786], [10.009, 2.047, 16.995], [2.738, 7.617, 16.848], [10.175, 1.792, 15.133], [6.374, 2.363, 16.892], [8.391, 7.813, 16.284], [4.725, 4.999, 18.57], [6.522, 8.197, 16.248], [3.138, 6.543, 15.467], [6.552, 9.139, 14.611]]}, "structure_after_r2SCAN": {"cell_angstrom": [10.5, 10.5, 30.0], "elements": "O O Si O Si O Si O O O O Si O Si O O Si O O O O O O Si O O O O Si O O O Si Si Si O O Si O O Si O Si O O Si Si O O Si O Si Si O Si Si O O O O O O O O O O O Si O O Si Si Hf O O Hf O Hf Hf O O O O O O Hf O Hf O O O O O Hf Hf O Hf Hf O O Hf Hf O O Hf Hf Hf O O Hf O Hf O O O O O O Hf Hf O O O Hf O Hf O O O O O O O O O O O O Hf O O O Hf Hf O Y O O O Y O Nb O O O O O O O Nb Nb O Y O Y Nb O O", "tags": "111000110001001010101111110011110111101001001100010100001011100110110101222222112212222211212222122111211211212111222212121211211121111121121121111111111111111111111111", "positions_angstrom": [[6.817, 3.085, 10.95], [3.688, 5.982, 10.086], [10.364, 5.019, 12.05], [10.055, 2.446, 9.23], [4.059, 4.326, 6.28], [10.076, 6.903, 8.072], [1.02, 7.49, 11.557], [8.549, 0.944, 16.679], [9.13, 8.247, 6.193], [6.52, 6.773, 8.035], [8.006, 0.011, 6.125], [7.026, 9.011, 12.99], [5.602, 4.932, 6.214], [1.937, 6.441, 5.972], [1.308, 7.429, 9.99], [5.473, 0.71, 6.863], [5.019, 6.569, 10.852], [7.048, 4.171, 8.267], [9.999, 8.025, 11.754], [9.766, 10.467, 7.978], [9.031, 0.352, 10.433], [5.499, 7.936, 10.075], [1.134, 6.0, 12.164], [3.042, 0.89, 9.725], [4.655, 3.603, 9.695], [8.914, 1.889, 12.522], [3.003, 5.303, 5.434], [2.064, 6.485, 7.597], [9.362, 0.416, 12.014], [7.046, 3.407, 13.691], [1.782, 4.254, 9.487], [4.758, 3.886, 12.616], [3.913, 1.186, 6.707], [8.643, 7.244, 11.332], [6.238, 4.06, 9.767], [5.734, 9.545, 12.178], [9.847, 4.742, 13.568], [9.46, 9.825, 6.488], [6.248, 5.532, 10.462], [7.665, 1.368, 8.32], [1.809, 9.397, 6.23], [8.162, 7.81, 9.913], [6.841, 5.403, 7.212], [6.835, 9.361, 8.239], [7.515, 7.54, 12.458], [0.869, 3.038, 10.048], [6.793, 7.977, 9.094], [0.389, 10.054, 5.704], [3.007, 0.001, 5.997], [4.78, 0.337, 11.99], [3.948, 2.685, 5.988], [3.383, 4.592, 9.327], [1.074, 7.456, 8.433], [0.328, 6.162, 5.667], [9.141, 1.09, 8.994], [9.542, 6.713, 6.545], [3.264, 0.214, 12.629], [3.537, 4.511, 7.761], [4.513, 0.776, 10.432], [5.654, 1.453, 12.747], [0.255, 3.597, 11.436], [3.166, 1.264, 8.152], [1.465, 8.93, 7.792], [2.025, 1.972, 10.389], [4.804, 6.735, 12.413], [2.218, 7.992, 5.468], [0.474, 0.189, 12.243], [6.048, 2.985, 12.416], [8.254, 5.712, 6.432], [2.264, 10.06, 10.279], [6.946, 0.243, 7.369], [1.946, 10.067, 11.895], [10.086, 8.998, 23.645], [3.083, 2.501, 22.076], [8.332, 4.905, 24.072], [8.335, 1.091, 22.557], [10.081, 2.503, 22.073], [4.834, 1.091, 22.56], [3.236, 2.73, 19.977], [3.025, 3.979, 18.163], [3.083, 7.749, 22.06], [1.335, 10.143, 24.077], [10.181, 9.366, 18.155], [8.338, 10.147, 24.078], [10.085, 5.222, 22.257], [6.585, 9.0, 23.649], [6.583, 10.476, 22.268], [1.336, 6.337, 22.54], [8.328, 1.33, 20.341], [6.802, 9.288, 17.778], [4.831, 10.146, 24.082], [3.194, 1.297, 18.468], [10.09, 7.749, 22.057], [3.085, 3.754, 23.658], [6.584, 3.758, 23.653], [8.332, 2.461, 24.029], [1.34, 5.071, 18.454], [10.083, 3.755, 23.655], [10.086, 10.476, 22.261], [4.685, 8.616, 16.541], [4.782, 10.258, 17.878], [8.254, 5.297, 18.889], [4.836, 2.459, 24.033], [9.962, 4.283, 18.565], [6.503, 7.941, 19.927], [1.335, 1.09, 22.555], [10.072, 2.83, 20.056], [1.339, 6.542, 20.11], [1.334, 7.701, 24.016], [10.063, 8.007, 19.965], [1.335, 4.899, 24.073], [10.303, 7.927, 16.725], [10.131, 1.449, 18.555], [2.851, 9.254, 18.137], [6.585, 5.222, 22.252], [8.337, 7.707, 24.011], [6.58, 2.502, 22.073], [3.086, 5.219, 22.259], [3.145, 7.905, 19.864], [8.335, 6.34, 22.538], [1.211, 6.495, 16.934], [4.836, 4.904, 24.074], [6.064, 6.298, 15.843], [3.084, 8.998, 23.648], [1.373, 1.313, 20.418], [8.299, 0.186, 18.593], [1.33, 2.456, 24.03], [4.834, 6.722, 20.433], [9.661, 6.83, 18.356], [1.284, 0.82, 16.672], [6.586, 7.752, 22.059], [1.429, 8.672, 15.76], [6.916, 3.888, 18.099], [1.398, 3.804, 20.123], [1.317, 9.097, 20.138], [3.355, 6.711, 18.18], [4.838, 7.706, 24.011], [8.294, 9.106, 19.955], [6.502, 2.654, 19.971], [3.084, 10.474, 22.264], [8.311, 6.591, 20.468], [4.841, 1.46, 20.518], [4.835, 6.338, 22.538], [1.399, 0.137, 18.748], [6.474, 1.23, 18.438], [4.918, 5.416, 14.081], [8.654, 3.321, 15.795], [9.11, 5.684, 11.256], [4.887, 9.148, 19.699], [3.079, 2.452, 16.503], [6.714, 6.688, 18.334], [9.0, 3.124, 13.961], [4.922, 3.899, 19.829], [8.234, 3.877, 20.338], [8.349, 9.944, 12.837], [4.824, 3.797, 16.048], [1.965, 8.509, 12.34], [0.951, 3.452, 16.745], [4.818, 1.03, 16.343], [10.306, 1.972, 16.459], [2.873, 7.682, 16.438], [10.415, 1.938, 14.576], [6.602, 2.409, 16.395], [8.532, 7.723, 15.936], [4.988, 5.137, 17.881], [6.668, 7.976, 16.215], [3.35, 6.49, 15.192], [6.594, 8.888, 14.554]]}, "run_times": ["melt and quench of 2 cells with the learned potential PET-MAD, 64 runs (168 atoms): 2,430 to 6,181 s each on 4 vCPUs (AMD EPYC, Intel Xeon).", "r²SCAN relaxation, 128 runs (168 atoms): 105 to 1,023 s each on 16 vCPUs (AMD EPYC, Intel Xeon).", "HSE06 single point, 4 runs (168 atoms): 433 to 1,474 s each on 16 vCPUs (AMD EPYC, Intel Xeon)."]}